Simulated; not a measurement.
{"formula": "BaCdGe", "space_group": "P6_3/mmc", "property": "plasma frequency and Fermi velocity", "method": {"name": "r²SCAN", "program": "The DFT code and BoltzTraP2 26.3.1", "known_error": "In our tests on 28 metals, its plasma frequencies missed the measured ones by 13% in the median and were mostly too high, most of all in the magnets Fe and FeSn, at 1.7 and 2.6 times the measured."}, "notes": ["BoltzTraP2 interpolated the bands from 1470 irreducible k-points. The sums over the Fermi surface are at 300 K, without spin–orbit coupling. The plasma frequency is Drude's, unscreened. All electrons are taken to have one mean free path λ, which isn't calculated. Correlations that make electrons heavier are left out."], "caution": "Some of these results are doubtful; see the notes after them.", "values": {"plasma_frequency_eV": 1.03, "rms_fermi_velocity_1e5_m_per_s": 3.66, "resistivity_times_mean_free_path_1e-16_ohm_m2": 196, "lowest_plasma_frequency_eV": 0.58, "highest_plasma_frequency_eV": 1.2, "resistivity_times_mean_free_path_along_best_axis_1e-16_ohm_m2": 156, "resistivity_times_mean_free_path_along_worst_axis_1e-16_ohm_m2": 398}, "structure": {"cell": {"a": 4.696, "c": 9.612}, "sites": [["Ba", "2a", 0, 0, 0], ["Cd", "2c", "1/3", "2/3", 0.25], ["Ge", "2d", "1/3", "2/3", 0.75]], "relaxed_in": "r²SCAN", "starting_structure": "a measured one from the Crystallography Open Database"}, "ground_state": {"method": "r²SCAN", "program": "dft", "energy_above_hull_meV_per_atom": 0, "magnetic_order": "none"}, "notes_on_the_results": {"notes": ["The plasma frequency is 1.20 eV in the ab plane and 0.58 along c, with a root mean square of 1.03. On their own k-mesh, these sums have 0.094 states per eV and atom at the Fermi level.", "The resistivity times λ is 156 × 10⁻¹⁶ Ω m² in the ab plane and 398 along c, with a harmonic mean of 196.", "In this method it has few carriers, whose number rests on a slight overlap of the bands, so these figures are only rough.", "The remaining notes are on the crystal's structure and ground state.", "Only estimates put some other structures of this formula higher, so one may still be lower. They rest partly on a stored DFT result in the DFT code's r²SCAN+rVV10, shifted by a fit to the scale of the DFT code's r²SCAN, and partly on a structure that a learned potential relaxed, and DFT didn't."]}, "run_times": {"this_property": ["r²SCAN single point with band energies, 2 runs (6 atoms, 324 k-points): 13 s (bands at 42 k-points) and 16 s (bands at 96 k-points) on 4 vCPUs (AMD EPYC).", "r²SCAN single point with band energies, 7 runs (6 atoms, 324 k-points): from 10 s (bands at 264 k-points) to 36 s (bands at 1,470 k-points) on 16 vCPUs, summing to 1.9 min.", "BoltzTraP2, band interpolation and Boltzmann transport, 5 runs (6 atoms, 7 bands): from 3 s (42 irreducible k-points) to 25 s (1,470 irreducible k-points) on 4 vCPUs (AMD EPYC), summing to 45 s.", "Together these used 35 vCPU-minutes."]}}